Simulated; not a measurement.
{"material": "amorphous SiO₂/largely crystalline HfO₂ with an oxide layer of 50% Li and 50% Sn, at 3.6×10¹⁴ cations/cm²", "family": "thinner and thicker dipole layers between amorphous silica and largely crystalline hafnia", "design": {"dopant": "Sn", "codopant": "Li", "share": 50, "cations": 4}, "added_cations_1e14_per_cm2": {"Li": 1.81, "Sn": 1.81}, "method": "Learned potentials made this structure. NEP89 quenched the two films, and PET-MAD relaxed them, and then, with every mass set to 25 u, melted the middle of the stack at 5000 K, held it at 3200 K for 4.5 ps, cooled it to 1400 K in 9 ps and then to 100 K, and relaxed it. r²SCAN at 500 eV (PAW, Γ point, dipole correction) then relaxed it for up to 12 steps, towards 0.12 eV/Å. Atoms tagged 0 stayed where the potentials put them, and those tagged 2 moved as one body. The undoped stacks' and crystalline oxides' values were calculated beforehand in the DFT code, with the same PAW files. A threshold shift is the vacuum step of a blank, which is the same stack with a layer of HfO₂, less this stack's. The blank's layer has as many cations as this one. What HSE06 adds to the blank is taken from a blank with eight. No cell was tested for whether bonds still join the silica to the hafnia.", "check_against_measurements": "At this dose the method failed its check. With La, Al and Y, mean shifts from the blank were 0.165 V off, where predicting no shift gives 0.166, though the three came out in the measured order. From the stack with no layer, which wasn't the check's zero, they were 0.05 V off. The measured values were interpolated or scaled from other doses, and the other elements and quantities are unchecked at this one. No measured shift was compared for Li. No measured shift was compared for Sn.", "limits": "There is no silicon channel, gate metal or fixed charge, and the layer was put at the interface by hand. The potentials have no explicit long-range electrostatics. PET-MAD's energies favour large dipoles more than r²SCAN's do, so it probably exaggerates differences between layers. The slab's free faces can set its gap. The melt's height is fixed by an assumed volume for each oxide, which the added thickness mostly repeats.", "note": "This is one small glass. Its step scatters from glass to glass by 0.6 to 1.2 V, depending on the layer, so only the mean of many is a prediction. A state's shares are as the DFT code divides it among the atoms, and another division would give other shares.", "zero_of_the_shifts": "The blank only adds HfO₂ to HfO₂, which should shift nothing, yet its vacuum step lies 0.21 ± 0.05 V from that of the stack with no layer, for an unknown cause. So the zero of these shifts is unsure by about that much, and those from the blank were mostly more negative than the measured ones.", "threshold_shift_of_all_cells_V": {"mean": -0.306, "standard_error": 0.077, "cells": 124, "mean_from_the_stack_with_no_layer": -0.094}, "r2SCAN": {"vacuum_step_hafnia_less_silica_eV": -2.164, "slab_gap_eV": 2.265, "highest_filled_state_shares": {"O": 0.93, "Si": 0.05, "Hf": 0.0, "Sn": 0.0, "Li": 0.02}, "lowest_empty_state_shares": {"O": 0.51, "Si": 0.01, "Hf": 0.2, "Sn": 0.28, "Li": 0.0}, "threshold_shift_V": 1.205, "largest_force_left_eV_per_angstrom": 0.077, "dopants": {"Li": {"effective_coordination_number": 2.16, "oxygen_bond_angstrom": 1.88, "share_of_its_oxygens_on_Si": 1.0, "share_of_its_oxygens_on_Hf": 0.25}, "Sn": {"effective_coordination_number": 5.34, "oxygen_bond_angstrom": 2.073, "share_of_its_oxygens_on_Si": 0.42, "share_of_its_oxygens_on_Hf": 0.67}}, "Si_O_Si_bridges": 42, "oxygens_on_one_Si": 11, "O_O_bonds": 0}, "structure_from_the_learned_potentials": {"cell_angstrom": [10.5, 10.5, 27.0], "elements": "O O O Si O O Si Si O O O O O O Si O O Si Si O O O Si O O Si Si Si Si O O O Si Si O O O O O O O O O Si O Si O O O O O O Si Si Si O Si O Si O Si O O Si O Si Si O O O O O O O Hf O O O Hf O O O Hf O O O O Hf Hf Hf O Hf Hf Hf O Hf Hf O Hf O Hf Hf O O O Hf Hf O O O O O Hf O O O Hf O O O Hf Hf O Hf O Hf Hf O O O O O O O O O Hf O O O O O O O O Sn O Sn O Li O Li O", "tags": "001010111011001110000110000011110101011110001100110011000111111100001100212122211211121222112121112111212212211112122212222121111112221122221212111111111", "positions_angstrom": [[1.993, 1.491, 8.742], [4.124, 2.274, 7.345], [5.161, 6.469, 16.936], [9.264, 4.665, 5.821], [0.767, 5.647, 9.322], [5.684, 2.677, 5.314], [5.248, 8.861, 8.871], [2.802, 3.452, 11.245], [7.53, 3.266, 11.847], [8.797, 4.752, 7.376], [8.003, 9.605, 15.475], [7.832, 7.511, 11.053], [2.145, 7.383, 7.806], [10.11, 0.345, 8.498], [0.964, 8.655, 11.447], [4.764, 7.295, 12.043], [3.44, 3.367, 9.72], [0.971, 0.713, 7.735], [4.201, 2.12, 5.74], [4.209, 0.537, 5.378], [8.827, 8.846, 5.831], [2.817, 1.957, 11.939], [8.597, 0.197, 9.055], [0.707, 1.694, 6.452], [6.186, 9.282, 5.81], [2.077, 8.446, 6.573], [9.853, 7.606, 6.141], [4.667, 9.713, 6.198], [2.714, 0.39, 12.328], [7.184, 9.46, 12.75], [6.852, 4.561, 9.284], [8.622, 9.81, 10.407], [0.854, 7.152, 8.77], [0.048, 4.702, 10.403], [7.365, 2.613, 7.445], [1.602, 5.721, 13.348], [4.688, 10.034, 7.787], [6.049, 7.684, 8.243], [3.582, 5.201, 14.986], [0.72, 8.311, 9.883], [3.927, 9.97, 11.74], [10.065, 7.369, 7.767], [2.804, 2.816, 5.167], [7.881, 3.848, 8.362], [3.885, 8.375, 9.674], [7.039, 10.138, 14.261], [1.689, 9.894, 7.177], [1.978, 3.761, 7.444], [8.337, 6.636, 13.415], [10.193, 8.09, 12.254], [3.549, 8.567, 5.897], [7.71, 10.076, 7.834], [3.829, 9.54, 14.733], [9.038, 6.963, 12.025], [2.926, 2.761, 8.312], [8.186, 3.61, 5.148], [1.425, 3.113, 6.058], [6.083, 9.442, 10.237], [8.56, 2.559, 10.872], [9.634, 1.869, 11.843], [7.36, 9.094, 11.161], [1.208, 3.833, 11.089], [3.746, 4.517, 12.011], [3.861, 8.408, 11.27], [9.304, 6.249, 5.404], [7.235, 2.443, 5.822], [7.643, 9.903, 6.223], [7.726, 0.898, 5.532], [9.36, 3.651, 9.742], [9.679, 5.628, 11.38], [0.268, 4.088, 5.488], [0.856, 7.983, 5.589], [8.132, 4.698, 21.8], [7.331, 1.202, 14.078], [1.587, 2.945, 21.424], [8.846, 2.822, 16.199], [8.129, 1.198, 21.795], [0.116, 9.946, 20.038], [9.502, 8.195, 20.325], [5.473, 9.87, 14.866], [6.716, 8.64, 17.754], [0.114, 2.947, 20.036], [3.049, 2.74, 17.603], [2.954, 0.161, 13.932], [1.672, 5.472, 17.007], [2.839, 9.953, 19.84], [0.138, 10.045, 16.87], [1.588, 9.946, 21.426], [1.588, 6.444, 21.419], [6.839, 6.445, 21.427], [10.322, 1.202, 14.603], [0.093, 1.642, 16.484], [4.254, 8.198, 20.322], [3.196, 6.538, 17.708], [2.882, 8.198, 21.792], [1.984, 9.79, 17.82], [6.928, 6.568, 17.944], [6.671, 4.445, 17.691], [6.835, 2.945, 21.424], [8.004, 1.616, 9.653], [7.682, 2.668, 17.748], [5.244, 4.56, 16.018], [0.439, 1.197, 21.852], [6.758, 4.509, 14.805], [2.882, 4.695, 21.79], [9.502, 1.196, 20.324], [1.284, 4.812, 15.021], [5.691, 8.2, 21.852], [5.364, 2.945, 20.034], [6.834, 0.816, 17.456], [1.61, 3.006, 16.092], [1.603, 1.288, 17.923], [8.534, 9.814, 17.395], [2.841, 6.447, 19.836], [9.566, 4.818, 18.272], [5.366, 6.448, 20.037], [4.249, 1.195, 20.324], [0.441, 4.699, 21.85], [9.934, 4.045, 14.16], [8.09, 9.946, 19.841], [6.837, 9.946, 21.424], [9.5, 4.696, 20.325], [8.132, 8.196, 21.798], [8.546, 5.381, 14.833], [0.441, 8.193, 21.85], [10.336, 6.455, 17.472], [8.978, 2.25, 13.692], [9.242, 1.232, 18.172], [2.363, 7.848, 11.77], [1.497, 7.827, 17.824], [4.536, 2.776, 16.32], [8.089, 6.446, 19.842], [0.116, 6.445, 20.03], [5.69, 4.696, 21.849], [4.157, 1.043, 18.265], [8.214, 6.46, 16.541], [4.253, 4.696, 20.32], [5.688, 1.195, 21.85], [2.835, 2.942, 19.837], [2.881, 1.198, 21.8], [10.389, 6.186, 15.498], [8.086, 2.95, 19.84], [9.308, 8.11, 18.241], [5.368, 9.947, 20.031], [1.316, 10.203, 11.795], [3.463, 6.273, 13.201], [3.502, 8.005, 14.45], [5.257, 10.014, 17.491], [4.016, 8.439, 18.266], [6.91, 6.468, 9.19], [3.862, 4.622, 18.2], [6.007, 4.119, 10.998], [3.445, 9.907, 16.322]]}, "structure_after_r2SCAN": {"cell_angstrom": [10.5, 10.5, 27.0], "elements": "O O O Si O O Si Si O O O O O O Si O O Si Si O O O Si O O Si Si Si Si O O O Si Si O O O O O O O O O Si O Si O O O O O O Si Si Si O Si O Si O Si O O Si O Si Si O O O O O O O Hf O O O Hf O O O Hf O O O O Hf Hf Hf O Hf Hf Hf O Hf Hf O Hf O Hf Hf O O O Hf Hf O O O O O Hf O O O Hf O O O Hf Hf O Hf O Hf Hf O O O O O O O O O Hf O O O O O O O O Sn O Sn O Li O Li O", "tags": "001010111011001110000110000011110101011110001100110011000111111100001100212122211211121222112121112111212212211112122212222121111112221122221212111111111", "positions_angstrom": [[1.993, 1.491, 8.742], [4.124, 2.274, 7.345], [4.886, 6.212, 16.741], [9.264, 4.665, 5.821], [0.794, 5.643, 9.324], [5.684, 2.677, 5.314], [5.182, 8.816, 8.839], [2.744, 3.373, 11.229], [7.58, 3.159, 11.826], [8.797, 4.752, 7.376], [7.718, 9.4, 15.304], [7.773, 7.435, 10.85], [2.145, 7.383, 7.806], [10.11, 0.345, 8.498], [0.831, 8.597, 11.418], [4.581, 7.15, 12.054], [3.43, 3.367, 9.73], [0.971, 0.713, 7.735], [4.201, 2.12, 5.74], [4.209, 0.537, 5.378], [8.827, 8.846, 5.831], [2.759, 1.854, 11.854], [8.599, 0.171, 9.041], [0.707, 1.694, 6.452], [6.186, 9.282, 5.81], [2.077, 8.446, 6.573], [9.853, 7.606, 6.141], [4.667, 9.713, 6.198], [2.597, 0.306, 12.255], [7.036, 9.24, 12.628], [6.883, 4.554, 9.322], [8.578, 9.767, 10.383], [0.854, 7.152, 8.77], [0.038, 4.664, 10.345], [7.365, 2.613, 7.445], [1.354, 5.53, 13.252], [4.688, 10.034, 7.787], [5.969, 7.64, 8.196], [3.158, 5.194, 15.118], [0.635, 8.315, 9.849], [3.812, 9.833, 11.75], [10.065, 7.369, 7.767], [2.804, 2.816, 5.167], [7.881, 3.848, 8.362], [3.832, 8.3, 9.659], [6.771, 9.943, 14.091], [1.689, 9.894, 7.177], [1.978, 3.761, 7.444], [8.106, 6.518, 13.212], [10.053, 8.014, 12.207], [3.549, 8.567, 5.897], [7.71, 10.076, 7.834], [3.576, 9.399, 14.594], [8.918, 6.886, 11.893], [2.926, 2.761, 8.312], [8.186, 3.61, 5.148], [1.425, 3.113, 6.058], [6.018, 9.431, 10.16], [8.609, 2.486, 10.805], [9.63, 1.729, 11.763], [7.291, 9.012, 11.037], [1.156, 3.752, 11.033], [3.609, 4.407, 12.121], [3.736, 8.28, 11.248], [9.304, 6.249, 5.404], [7.235, 2.443, 5.822], [7.643, 9.903, 6.223], [7.726, 0.898, 5.532], [9.367, 3.593, 9.679], [9.61, 5.563, 11.29], [0.268, 4.088, 5.488], [0.856, 7.983, 5.589], [7.747, 4.403, 21.571], [7.03, 1.007, 13.87], [1.203, 2.65, 21.195], [8.533, 2.481, 15.934], [7.745, 0.904, 21.566], [-0.268, 9.652, 19.81], [9.118, 7.901, 20.096], [5.214, 9.646, 14.669], [6.383, 8.371, 17.562], [-0.27, 2.653, 19.808], [2.701, 2.471, 17.346], [2.738, 0.083, 13.862], [1.232, 5.06, 16.947], [2.454, 9.658, 19.612], [-0.199, 9.741, 16.67], [1.204, 9.651, 21.197], [1.204, 6.15, 21.191], [6.454, 6.151, 21.199], [10.047, 0.9, 14.385], [-0.214, 1.32, 16.252], [3.87, 7.903, 20.093], [2.853, 6.211, 17.334], [2.498, 7.903, 21.563], [1.64, 9.471, 17.595], [6.605, 6.3, 17.729], [6.322, 4.134, 17.432], [6.451, 2.651, 21.196], [7.979, 1.577, 9.619], [7.389, 2.403, 17.512], [4.933, 4.293, 15.838], [0.055, 0.902, 21.623], [6.407, 4.357, 14.56], [2.498, 4.401, 21.561], [9.118, 0.901, 20.096], [0.924, 4.567, 14.88], [5.307, 7.905, 21.623], [4.98, 2.65, 19.805], [6.509, 0.549, 17.278], [1.274, 2.715, 15.841], [1.309, 0.976, 17.67], [8.203, 9.544, 17.215], [2.456, 6.153, 19.607], [9.108, 4.49, 18.042], [4.982, 6.153, 19.809], [3.865, 0.901, 20.096], [0.057, 4.404, 21.621], [9.617, 3.85, 14.009], [7.706, 9.652, 19.612], [6.453, 9.652, 21.195], [9.116, 4.402, 20.096], [7.748, 7.901, 21.569], [8.21, 5.21, 14.585], [0.057, 7.899, 21.622], [9.978, 6.143, 17.296], [8.714, 2.036, 13.546], [8.925, 0.958, 17.96], [2.21, 7.734, 11.718], [1.171, 7.504, 17.497], [4.157, 2.523, 16.023], [7.704, 6.152, 19.613], [-0.268, 6.151, 19.801], [5.306, 4.401, 21.62], [3.866, 0.819, 18.056], [7.876, 6.202, 16.318], [3.869, 4.401, 20.091], [5.304, 0.901, 21.622], [2.451, 2.647, 19.608], [2.497, 0.903, 21.571], [10.067, 5.965, 15.324], [7.702, 2.655, 19.611], [8.956, 7.817, 18.036], [4.984, 9.652, 19.803], [1.202, 10.135, 11.728], [3.179, 6.184, 13.162], [3.167, 7.874, 14.355], [4.93, 9.745, 17.36], [3.653, 8.134, 18.032], [6.865, 6.454, 9.148], [3.548, 4.339, 17.949], [6.118, 4.067, 11.004], [3.17, 9.712, 16.173]]}, "run_times": ["melt and quench of 2 cells with the learned potential PET-MAD, 64 runs (153 atoms): 2,410 to 6,810 s each on 4 vCPUs (AMD EPYC, Intel Xeon).", "r²SCAN relaxation, 128 runs (153 atoms): 100 to 807 s each on 16 vCPUs (AMD EPYC, Intel Xeon).", "HSE06 single point, 4 runs (153 atoms): 536 to 932 s each on 16 vCPUs (AMD EPYC, Intel Xeon)."]}